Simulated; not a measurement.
{"formula": "CoO", "space_group": "R-3m", "property": "the optical frequencies, with the atoms that move in each", "method": {"name": "lattice dynamics at Γ, starting from the crystal as relaxed in optB88-vdW", "program": "VASP 6.6.1", "run_in": "optB88-vdW", "as_run": ["VASP calculated the vibrations at Γ from displacements in optB88-vdW, for the relaxed crystal, in its magnetic order."], "in_general": "The harmonic frequencies at the zone centre of the primitive cell are calculated in the ground state's own method and magnetic order, for a metal or an insulator. They leave out the longitudinal shift, anharmonicity and the rest of the zone, so they can't show that a crystal is stable. Against 15 or more crystals' measurements, r²SCAN's and HSE06's highest frequency was typically 2 or 3% off, more if soft. Our DFT code gives the force constants, or VASP the forces on displaced atoms, from which our own scripts take them. The scripts impose the crystal's symmetry and the acoustic sum rule, and find the modes.", "caveats": ["The ground state's runs didn't search the filling of the open d or f shell, so a state of lower energy, perhaps with a gap, may have been missed."]}, "notes": ["VASP calculated the vibrations at Γ from displacements in optB88-vdW, for the relaxed crystal, in its magnetic order."], "structure": {"cell": {"a": 2.823, "c": 7.968}, "sites": [["Co", "3a", 0, 0, 0], ["O", "3b", 0, 0, 0.5]], "relaxed_in": "optB88-vdW", "starting_structure": "a measured one from the Crystallography Open Database"}, "values": {"lowest_optical_vibration_at_Γ_in_cm⁻¹": 350, "highest_vibration_at_Γ_without_the_longitudinal_shift_in_cm⁻¹": 372}, "notes_on_the_results": {"notes": ["Optical vibrations at Γ in cm⁻¹, each with the element that has the largest share of its kinetic energy: 350 (×2, 79% O), 372 (79% O).", "Each element's frequency in cm⁻¹, if one of its atoms moved in every primitive cell, all in step, with the other atoms held, as a root mean square over sites and directions: Co 165 and O 317. That leaves out the forces between an atom and its own copies, the nearest 2.8 Å away, so an atom that moved alone could be far faster. The root mean square of all the frequencies at Γ, with the three acoustic ones as zero, is 253 cm⁻¹."]}, "run_times": {"this_calculation": ["VASP, optB88-vdW forces in one displaced cell for Γ phonons, 2 runs (4 atoms, 6,250 k-points, spin-polarised): 11 to 16 min each on 16 vCPUs (AMD EPYC)."]}}